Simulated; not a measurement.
{"material": "amorphous SiO₂/largely crystalline HfO₂ with an oxide layer of 75% Pr and 25% Gd", "family": "dipole layers between amorphous silica and largely crystalline hafnia", "design": {"dopant": "Pr", "codopant": "Gd", "share": 25}, "added_cations_1e14_per_cm2": {"Gd": 1.81, "Pr": 5.44}, "method": "Learned potentials made this structure. NEP89 quenched the two films, and PET-MAD relaxed them, and then, with every mass set to 25 u, melted the middle of the stack at 5000 K, held it at 3200 K for 4.5 ps, cooled it to 1400 K in 9 ps and then to 100 K, and relaxed it. r²SCAN in VASP at 420 eV (PAW, Γ point, dipole correction) then relaxed it for up to 12 steps, towards 0.12 eV/Å. Atoms tagged 0 stayed where the potentials put them, and those tagged 2 moved as one body. A threshold shift is the vacuum step of a blank, which is the same stack with a layer of HfO₂, less this stack's. The learned potential is poor for open 4f shells, so it melted Y in place of Gd, and only the DFT relaxation tells the two apart. There Gd is trivalent, with its 4f electrons held in the core, so their levels are left out of the gap. The learned potential is poor for open 4f shells, so it melted La in place of Pr, and only the DFT relaxation tells the two apart. There Pr is trivalent, with its 4f electrons held in the core, so their levels are left out of the gap. Our DFT code has no PAW file of Eu, Gd or Yb with 4f in the core, so VASP calculated these cells. The undoped ones are our DFT code's.", "check_against_measurements": "This method missed its check: for six elements, differences between mean shifts were 0.32 V off, where 0.25 was allowed and predicting no change gives 0.44. That supports a large change's direction, and not its size. The other quantities are unchecked. Measured with Gd alone, in other stacks: about −0.35 V from a cap of unknown dose, though +0.11 V without the gate's silicon overlayer (Caraveo-Frescas et al., Applied Physics Letters, 2012). No measured shift was compared for Pr.", "limits": "There is no silicon channel, gate metal or fixed charge, and the layer was put at the interface by hand. The potentials have no explicit long-range electrostatics. PET-MAD's energies favour large dipoles more than r²SCAN's do, so it probably exaggerates differences between layers. The slab's free faces can set its gap. The melt's height is fixed by an assumed volume for each oxide, which the added thickness mostly repeats.", "note": "This is one small glass. Its step scatters from glass to glass by 0.6 to 1.2 V, depending on the layer, so only the mean of many is a prediction. A state's shares are of its weight inside VASP's PAW spheres, and another division would give other shares.", "caution": "Some of these results are doubtful; see the notes after them.", "zero_of_the_shifts": "The blank only adds HfO₂ to HfO₂, which should shift nothing, yet its vacuum step lies 0.26 ± 0.05 V from that of the stack with no layer, for an unknown cause. So the zero of these shifts is unsure by about that much, and those from the blank were mostly more negative than the measured ones.", "threshold_shift_of_all_cells_V": {"mean": -0.551, "standard_error": 0.065, "cells": 128, "mean_from_the_stack_with_no_layer": -0.287}, "r2SCAN": {"vacuum_step_hafnia_less_silica_eV": -0.293, "slab_gap_eV": 4.172, "highest_filled_state_shares": {"O": 0.95, "Si": 0.0, "Hf": 0.05, "Pr": 0.0, "Gd": 0.0}, "lowest_empty_state_shares": {"O": 0.21, "Si": 0.03, "Hf": 0.53, "Pr": 0.14, "Gd": 0.09}, "threshold_shift_V": -1.315, "largest_force_left_eV_per_angstrom": 0.455, "dopants": {"Gd": {"effective_coordination_number": 5.3, "oxygen_bond_angstrom": 2.315, "share_of_its_oxygens_on_Si": 0.25, "share_of_its_oxygens_on_Hf": 0.83}, "Pr": {"effective_coordination_number": 5.57, "oxygen_bond_angstrom": 2.437, "share_of_its_oxygens_on_Si": 0.39, "share_of_its_oxygens_on_Hf": 0.61}}, "Si_O_Si_bridges": 44, "oxygens_on_one_Si": 9, "O_O_bonds": 0}, "structure_from_the_learned_potentials": {"cell_angstrom": [10.5, 10.5, 29.0], "elements": "O O O Si O Si O Si O O O Si Si O Si O Si O O Si O O O Si Si O O O Si Si O Si O Si O Si O Si O Si O O Si O Si O O O O Si O O O O O O O O O O Si O Si O Si O O O O O Si O Hf Hf O Hf O O O O O O Hf O Hf Hf O Hf O Hf O O O O O Hf Hf Hf O O Hf O Hf O O O O Hf Hf O O O Hf O O O Hf O O Hf O O O Hf O O O O O O Hf O Hf O O O Hf O O Hf O O Hf O Pr O O O O Pr O O Gd O Pr O O Gd Pr Pr O O Pr O", "tags": "11101001101000111110100100000011100101010110010010110101001111001000111022211212212212111122111211121212112121212212112221222121211121221212122111111111111111111111", "positions_angstrom": [[2.525, 5.968, 9.822], [2.598, 0.426, 11.7], [4.538, 0.231, 9.706], [3.048, 6.274, 8.35], [6.44, 3.907, 11.738], [3.704, 4.766, 5.885], [3.866, 1.414, 7.395], [4.242, 0.484, 11.291], [2.751, 8.324, 12.388], [5.513, 8.206, 5.27], [5.733, 5.617, 9.66], [8.765, 9.824, 6.203], [5.03, 0.634, 8.212], [2.208, 0.648, 5.446], [1.9, 9.392, 11.507], [5.858, 7.636, 12.74], [5.655, 7.132, 8.952], [8.327, 8.517, 12.1], [8.286, 1.573, 9.787], [8.962, 6.721, 6.394], [2.948, 5.13, 12.379], [8.94, 5.704, 7.674], [10.147, 10.12, 5.358], [2.014, 5.147, 11.09], [7.987, 1.631, 8.19], [7.657, 6.452, 5.424], [0.04, 3.918, 8.831], [5.44, 9.821, 7.321], [5.764, 9.775, 5.714], [8.961, 4.293, 8.47], [7.07, 1.161, 15.653], [7.786, 1.248, 14.161], [1.446, 1.518, 8.918], [3.611, 1.467, 5.795], [2.461, 5.691, 5.282], [7.013, 7.696, 11.655], [8.666, 0.412, 7.393], [9.483, 0.971, 10.672], [1.766, 6.825, 7.529], [1.096, 10.391, 8.958], [6.324, 6.992, 7.468], [8.099, 4.352, 9.817], [5.688, 2.731, 12.579], [6.371, 1.542, 8.262], [6.106, 6.777, 5.862], [9.181, 0.462, 12.147], [8.414, 3.063, 7.54], [5.112, 5.533, 5.459], [2.001, 9.384, 9.86], [1.471, 6.856, 5.92], [6.433, 8.025, 10.091], [10.147, 10.395, 9.671], [4.819, 0.511, 5.118], [4.827, 3.155, 13.842], [8.879, 8.308, 6.799], [4.605, 2.068, 11.523], [3.632, 4.993, 7.506], [3.628, 3.132, 5.473], [0.525, 5.56, 11.621], [10.451, 2.281, 10.951], [9.447, 9.449, 12.867], [8.794, 2.527, 14.316], [1.202, 9.896, 5.865], [1.726, 8.403, 5.385], [6.865, 5.006, 10.639], [1.096, 9.805, 7.469], [4.09, 7.516, 8.549], [7.354, 10.024, 5.386], [7.613, 6.147, 11.519], [2.052, 3.572, 10.528], [0.885, 2.826, 9.705], [10.402, 6.494, 5.652], [4.119, 9.452, 23.448], [9.376, 9.447, 23.46], [5.266, 0.699, 23.882], [2.49, 9.483, 19.704], [6.86, 3.922, 20.139], [0.34, 2.447, 22.063], [0.881, 7.242, 16.0], [5.591, 5.951, 22.063], [5.262, 4.201, 23.877], [4.051, 8.135, 19.456], [4.115, 5.948, 23.447], [8.122, 2.447, 21.877], [4.414, 8.605, 13.81], [1.457, 0.699, 22.345], [1.535, 4.142, 20.286], [9.538, 6.69, 16.41], [5.677, 9.368, 15.177], [5.714, 4.012, 18.455], [0.342, 9.448, 22.064], [8.117, 5.95, 21.876], [7.051, 2.428, 18.053], [1.633, 2.705, 18.185], [4.129, 4.309, 19.901], [1.452, 7.697, 22.341], [7.946, 2.147, 19.796], [3.021, 2.578, 19.656], [6.886, 8.046, 20.155], [2.826, 0.703, 23.82], [0.279, 1.17, 18.494], [0.019, 7.693, 23.875], [3.241, 6.161, 19.644], [5.261, 7.699, 23.878], [7.361, 7.349, 16.137], [6.646, 0.65, 20.293], [8.08, 0.699, 23.838], [5.679, 6.306, 16.234], [4.116, 2.448, 23.45], [3.998, 0.33, 19.309], [2.865, 5.945, 21.858], [10.278, 8.808, 14.144], [1.453, 4.197, 22.342], [2.871, 9.46, 21.86], [1.612, 0.859, 20.221], [5.597, 9.452, 22.068], [5.661, 9.532, 19.542], [4.843, 5.942, 18.02], [2.822, 4.2, 23.816], [9.374, 2.444, 23.459], [0.337, 5.946, 22.059], [6.584, 4.568, 16.571], [8.076, 7.699, 23.833], [6.707, 4.199, 22.359], [0.019, 4.196, 23.877], [1.985, 5.607, 18.22], [2.869, 2.446, 21.859], [9.596, 3.013, 18.908], [2.823, 7.701, 23.81], [9.217, 0.446, 19.49], [7.486, 9.44, 16.078], [9.272, 8.759, 16.972], [9.371, 5.945, 23.458], [9.379, 5.995, 14.497], [8.076, 4.198, 23.833], [8.126, 9.456, 21.877], [0.19, 4.794, 18.843], [0.023, 0.696, 23.88], [1.607, 7.666, 20.208], [6.711, 0.7, 22.362], [2.793, 2.129, 15.354], [5.596, 2.449, 22.069], [6.706, 7.7, 22.36], [10.21, 4.6, 16.843], [2.139, 4.077, 16.271], [9.571, 6.426, 18.602], [10.098, 1.142, 16.653], [4.902, 10.078, 12.4], [4.266, 2.719, 17.933], [4.471, 0.85, 16.147], [4.25, 6.792, 14.957], [2.968, 9.622, 15.088], [8.59, 2.875, 16.55], [6.799, 1.618, 12.939], [9.065, 8.533, 19.656], [6.456, 9.747, 17.769], [8.325, 10.187, 14.183], [0.842, 9.524, 15.927], [2.609, 2.807, 13.105], [1.307, 6.774, 13.691], [1.321, 9.882, 18.105], [1.086, 4.25, 14.18], [9.408, 4.433, 12.971], [0.364, 9.182, 11.889]]}, "structure_after_r2SCAN": {"cell_angstrom": [10.5, 10.5, 29.0], "elements": "O O O Si O Si O Si O O O Si Si O Si O Si O O Si O O O Si Si O O O Si Si O Si O Si O Si O Si O Si O O Si O Si O O O O Si O O O O O O O O O O Si O Si O Si O O O O O Si O Hf Hf O Hf O O O O O O Hf O Hf Hf O Hf O Hf O O O O O Hf Hf Hf O O Hf O Hf O O O O Hf Hf O O O Hf O O O Hf O O Hf O O O Hf O O O O O O Hf O Hf O O O Hf O O Hf O O Hf O Pr O O O O Pr O O Gd O Pr O O Gd Pr Pr O O Pr O", "tags": "11101001101000111110100100000011100101010110010010110101001111001000111022211212212212111122111211121212112121212212112221222121211121221212122111111111111111111111", "positions_angstrom": [[2.589, 5.976, 9.833], [2.507, 0.431, 11.633], [4.51, 0.204, 9.679], [3.048, 6.274, 8.35], [6.328, 3.927, 11.701], [3.704, 4.766, 5.885], [3.866, 1.414, 7.395], [4.158, 0.507, 11.237], [2.748, 8.34, 12.321], [5.513, 8.206, 5.27], [5.717, 5.614, 9.617], [8.765, 9.824, 6.203], [5.03, 0.634, 8.212], [2.208, 0.648, 5.446], [1.865, 9.364, 11.429], [5.882, 7.773, 12.787], [5.642, 7.135, 8.942], [8.311, 8.571, 11.92], [8.306, 1.593, 9.782], [8.962, 6.721, 6.394], [2.972, 5.043, 12.364], [8.94, 5.704, 7.674], [10.147, 10.12, 5.358], [2.068, 5.104, 11.055], [7.987, 1.631, 8.19], [7.657, 6.452, 5.424], [0.04, 3.918, 8.831], [5.44, 9.821, 7.321], [5.764, 9.775, 5.714], [8.961, 4.293, 8.47], [6.82, 1.1, 15.381], [7.651, 1.236, 13.957], [1.471, 1.527, 8.876], [3.611, 1.467, 5.795], [2.461, 5.691, 5.282], [6.972, 7.735, 11.634], [8.666, 0.412, 7.393], [9.526, 1.016, 10.645], [1.766, 6.825, 7.529], [1.124, 10.405, 8.937], [6.324, 6.992, 7.468], [8.101, 4.375, 9.834], [5.626, 2.67, 12.463], [6.371, 1.542, 8.262], [6.106, 6.777, 5.862], [9.311, 0.495, 12.122], [8.414, 3.063, 7.54], [5.112, 5.533, 5.459], [2.028, 9.366, 9.795], [1.471, 6.856, 5.92], [6.378, 8.044, 10.082], [10.179, 10.434, 9.651], [4.819, 0.511, 5.118], [4.81, 2.904, 13.816], [8.879, 8.308, 6.799], [4.491, 2.1, 11.409], [3.632, 4.993, 7.506], [3.628, 3.132, 5.473], [0.561, 5.535, 11.486], [10.492, 2.326, 10.92], [9.422, 9.443, 12.743], [8.59, 2.572, 14.099], [1.202, 9.896, 5.865], [1.726, 8.403, 5.385], [6.821, 5.011, 10.624], [1.096, 9.805, 7.469], [4.09, 7.516, 8.549], [7.354, 10.024, 5.386], [7.528, 6.165, 11.518], [2.128, 3.555, 10.442], [0.928, 2.841, 9.662], [10.402, 6.494, 5.652], [4.039, 9.775, 23.096], [9.296, 9.77, 23.108], [5.186, 1.022, 23.53], [2.457, 9.764, 19.353], [6.754, 4.25, 19.781], [0.259, 2.77, 21.712], [0.92, 7.411, 15.765], [5.511, 6.274, 21.711], [5.182, 4.524, 23.526], [4.017, 8.382, 19.299], [4.035, 6.271, 23.096], [8.041, 2.77, 21.526], [4.304, 8.702, 13.772], [1.377, 1.022, 21.994], [1.413, 4.457, 19.969], [9.525, 6.882, 16.086], [5.532, 8.932, 15.416], [5.574, 4.385, 18.133], [0.262, 9.772, 21.713], [8.037, 6.273, 21.525], [6.841, 2.706, 17.71], [1.42, 3.064, 17.906], [4.032, 4.676, 19.618], [1.371, 8.02, 21.99], [7.774, 2.462, 19.458], [2.818, 3.064, 19.36], [6.766, 8.235, 19.912], [2.745, 1.026, 23.469], [0.157, 1.457, 18.255], [-0.061, 8.016, 23.524], [3.147, 6.508, 19.334], [5.181, 8.022, 23.527], [7.479, 7.38, 15.84], [6.442, 0.982, 19.949], [8.0, 1.022, 23.487], [5.523, 6.718, 15.941], [4.036, 2.771, 23.098], [3.984, 0.293, 18.388], [2.784, 6.268, 21.507], [10.26, 8.897, 14.022], [1.373, 4.52, 21.991], [2.79, 9.783, 21.509], [1.693, 1.194, 19.85], [5.517, 9.775, 21.717], [5.626, 9.741, 19.268], [4.702, 6.316, 17.719], [2.742, 4.523, 23.465], [9.293, 2.767, 23.108], [0.256, 6.269, 21.708], [6.356, 4.92, 16.284], [7.996, 8.022, 23.482], [6.627, 4.522, 22.008], [-0.062, 4.519, 23.526], [1.879, 5.856, 17.944], [2.789, 2.77, 21.508], [9.423, 3.314, 18.589], [2.742, 8.024, 23.459], [9.112, 0.808, 19.279], [7.465, 9.443, 15.879], [9.272, 8.944, 16.682], [9.291, 6.268, 23.107], [9.486, 6.157, 14.181], [7.995, 4.521, 23.482], [8.045, 9.78, 21.526], [0.058, 5.073, 18.514], [-0.057, 1.019, 23.529], [1.562, 7.979, 19.86], [6.631, 1.023, 22.011], [2.594, 2.233, 15.269], [5.516, 2.772, 21.718], [6.626, 8.023, 22.008], [10.128, 4.846, 16.537], [2.063, 4.328, 16.046], [9.48, 6.693, 18.262], [9.947, 1.378, 16.437], [4.823, 10.154, 12.387], [4.063, 3.127, 17.634], [4.407, 1.182, 16.123], [3.93, 6.852, 14.716], [3.028, 9.867, 14.905], [8.496, 3.124, 16.286], [6.77, 1.544, 12.632], [8.864, 8.871, 19.169], [6.875, 9.768, 17.748], [8.203, 10.174, 13.996], [0.872, 9.733, 15.723], [2.542, 2.731, 13.054], [1.284, 6.806, 13.54], [1.083, 10.118, 17.919], [0.961, 4.209, 13.967], [9.42, 4.465, 12.781], [0.338, 9.058, 11.76]]}, "notes_on_the_results": {"known_limit": "Where our DFT code holds a lanthanide's 4f shell in the core, it uses pslibrary's PAW files with an added f projector. That projector was set by agreement with VASP, so a repeat in VASP isn't wholly independent. "}, "run_times": ["melt and quench of 2 cells with the learned potential PET-MAD, 64 runs (164 atoms): 1,934 to 5,823 s each on 4 vCPUs (AMD EPYC, Intel Xeon).", "r²SCAN relaxation in VASP, 128 runs (164 atoms): 898 to 4,539 s each on 16 vCPUs (AMD EPYC, Intel Xeon).", "HSE06 single point in VASP, 4 runs (164 atoms): 1,324 to 2,390 s each on 16 vCPUs (AMD EPYC, Intel Xeon)."]}